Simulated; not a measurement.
{"formula": "Bi2Te3", "space_group": "P-3m1", "property": "Bader charges", "method": {"name": "r²SCAN+rVV10, with Bader's analysis of the density", "program": "our DFT code", "known_error": "In our tests on over 100 crystals, our DFT code's and VASP's mean charges of an element differed by 0.01 e in the median, and by about 0.3 e at most, in perchlorates, where our DFT code's match a calculation with all the electrons."}, "notes": ["Sites are numbered by element in the order of the structure's list, and are given only where an element's atoms differ by 0.05 e or more.", "A Bader charge is not an oxidation state: in a salt it's usually smaller, and in an alloy it also counts how the atoms share the space.", "Our own script averages the atoms' charges, and gives any maximum of the density on a bond between two like atoms of a non-metal or metalloid to those atoms.", "The values leave out spin–orbit coupling.", "The remaining notes are on the crystal's structure and ground state.", "The ground state's two gaps alone don't show whether spin–orbit coupling has inverted the bands.", "Without spin–orbit coupling, the gap in r²SCAN+rVV10 of a compound of Pb, Bi or Po can be far wider than the real one, as it is in PbTe and Bi₂Te₃.", "With spin–orbit coupling a gap in r²SCAN+rVV10 is usually too narrow, unless the bands are inverted, so it needn't be nearer the real one than the gap without."], "structure": {"cell": {"a": 4.376, "c": 10.745}, "sites": [["Bi", "2d", "1/3", "2/3", 0.1907], ["Te", "1a", 0, 0, 0], ["Te", "2d", "1/3", "2/3", 0.6492]], "relaxed_in": "r²SCAN+rVV10", "starting_structure": "a calculated one from the Alexandria database"}, "values": {"mean_charges_e": {"Bi": 0.78, "Te": -0.52}, "charges_of_unlike_sites_e": {"Te1": -0.68, "Te2": -0.44}, "mean_basin_volumes_Å3": {"Bi": 27.0, "Te": 41.4}}, "ground_state": {"method": "r²SCAN+rVV10", "program": "our DFT code", "energy_above_hull_meV_per_atom": 0, "magnetic_order": "none"}, "notes_on_the_results": {"notes": ["The remaining notes are on the crystal's structure and ground state.", "The crystal's relaxation began in space group C2/m with 5 atoms in the primitive cell, and ended within 0.03 Å of the higher symmetry of space group P-3m1."]}, "run_times": {"this_property": ["Our DFT code, r²SCAN+rVV10 single point with Bader charges (5 atoms, 243 k-points): 9 s on 4 vCPUs (AMD EPYC)."]}}